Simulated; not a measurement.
{"material": "amorphous SiO₂/largely crystalline HfO₂ with an oxide layer of 75% Lu and 25% P", "family": "dipole layers between amorphous silica and largely crystalline hafnia", "design": {"dopant": "Lu", "codopant": "P", "share": 25}, "added_cations_1e14_per_cm2": {"Lu": 5.44, "P": 1.81}, "method": "Learned potentials made this structure. NEP89 quenched the two films, and PET-MAD relaxed them, and then, with every mass set to 25 u, melted the middle of the stack at 5000 K, held it at 3200 K for 4.5 ps, cooled it to 1400 K in 9 ps and then to 100 K, and relaxed it. r²SCAN at 500 eV (PAW, Γ point, dipole correction) then relaxed it for up to 12 steps, towards 0.12 eV/Å. Atoms tagged 0 stayed where the potentials put them, and those tagged 2 moved as one body. The undoped stacks' and crystalline oxides' values were calculated beforehand in the DFT code, with the same PAW files. A threshold shift is the vacuum step of a blank, which is the same stack with a layer of HfO₂, less this stack's. In trials with P alone, no chain of bonds joined the silica to the hafnia in 3 of 16 cells. The shift of such a cell is that of two separate faces with the oxide between them, and not of a bonded gate stack.", "check_against_measurements": "This method missed its check: for six elements, differences between mean shifts were 0.32 V off, where 0.25 was allowed and predicting no change gives 0.44. That supports a large change's direction, and not its size. The other quantities are unchecked. No measured shift was compared for Lu. No measured shift was compared for P.", "limits": "There is no silicon channel, gate metal or fixed charge, and the layer was put at the interface by hand. The potentials have no explicit long-range electrostatics. PET-MAD's energies favour large dipoles more than r²SCAN's do, so it probably exaggerates differences between layers. The slab's free faces can set its gap. The melt's height is fixed by an assumed volume for each oxide, which the added thickness mostly repeats.", "note": "This is one small glass. Its step scatters from glass to glass by 0.6 to 1.2 V, depending on the layer, so only the mean of many is a prediction. A state's shares are as the DFT code divides it among the atoms, and another division would give other shares.", "zero_of_the_shifts": "The blank only adds HfO₂ to HfO₂, which should shift nothing, yet its vacuum step lies 0.26 ± 0.05 V from that of the stack with no layer, for an unknown cause. So the zero of these shifts is unsure by about that much, and those from the blank were mostly more negative than the measured ones.", "threshold_shift_of_all_cells_V": {"mean": -0.301, "standard_error": 0.088, "cells": 125, "mean_from_the_stack_with_no_layer": -0.046}, "r2SCAN": {"vacuum_step_hafnia_less_silica_eV": -1.772, "slab_gap_eV": 3.338, "highest_filled_state_shares": {"Si": 0.01, "O": 0.89, "Hf": 0.0, "Lu": 0.1, "P": 0.0}, "lowest_empty_state_shares": {"Si": 0.0, "O": 0.39, "Hf": 0.61, "Lu": 0.0, "P": 0.0}, "threshold_shift_V": -0.203, "largest_force_left_eV_per_angstrom": 0.099, "dopants": {"Lu": {"effective_coordination_number": 5.13, "oxygen_bond_angstrom": 2.215, "share_of_its_oxygens_on_Si": 0.37, "share_of_its_oxygens_on_Hf": 0.48}, "P": {"effective_coordination_number": 3.92, "oxygen_bond_angstrom": 1.54, "share_of_its_oxygens_on_Si": 0.12, "share_of_its_oxygens_on_Hf": 0.25}}, "Si_O_Si_bridges": 45, "oxygens_on_one_Si": 7, "O_O_bonds": 0}, "structure_from_the_learned_potentials": {"cell_angstrom": [10.5, 10.5, 30.0], "elements": "Si Si O O O Si O Si Si O O Si O O Si O O O O O O Si O O Si Si Si Si O O O Si O O O O Si O Si O O O O O Si O O O Si O O Si O Si O O Si O O O Si O Si O O O O O Si O Si O O O O Hf O Hf O Hf O O Hf O Hf Hf O O Hf O O O Hf O Hf O Hf O O O Hf O Hf O Hf Hf O Hf O O O O O O O O O O O O Hf O O O O Hf Hf O O Hf O O O Hf Hf Hf O Hf O O Hf O O O Lu O O O Lu O O O P O Lu Lu P O O O O O O O Lu Lu", "tags": "0110110001000111101101101011110110011101111111001001001110100000110001002121111122221222211212122111112211122121112121212212121212222122211122111111111111111111111111", "positions_angstrom": [[5.265, 9.789, 6.554], [7.676, 5.696, 9.677], [3.461, 4.93, 12.689], [4.364, 3.748, 6.959], [8.812, 5.171, 10.78], [2.825, 4.143, 11.391], [2.082, 4.79, 7.609], [4.171, 7.804, 8.567], [0.012, 1.104, 7.281], [3.184, 9.822, 12.178], [4.382, 6.175, 8.287], [0.307, 8.926, 6.289], [2.952, 1.602, 7.764], [9.8, 1.83, 13.552], [9.449, 8.814, 11.706], [3.822, 1.842, 18.696], [5.504, 3.032, 13.968], [5.263, 8.869, 7.931], [9.61, 2.712, 11.148], [9.212, 10.498, 11.673], [6.665, 4.502, 9.079], [3.983, 8.594, 11.606], [1.764, 2.923, 9.483], [0.81, 10.486, 6.392], [0.748, 1.151, 14.092], [8.231, 9.89, 6.526], [4.105, 6.246, 13.299], [6.634, 7.432, 12.041], [3.16, 2.647, 11.763], [1.832, 1.105, 12.957], [0.596, 0.721, 8.779], [6.303, 2.541, 15.342], [9.387, 1.732, 20.393], [3.448, 6.298, 5.918], [4.139, 8.991, 5.628], [8.061, 8.088, 12.378], [3.139, 1.008, 11.916], [5.846, 3.078, 16.812], [2.056, 1.378, 9.097], [3.31, 7.43, 12.507], [9.355, 8.317, 10.12], [2.21, 6.831, 19.883], [6.704, 6.67, 10.603], [5.735, 6.457, 13.091], [10.163, 4.208, 10.686], [5.913, 3.357, 11.336], [1.498, 8.148, 5.498], [10.365, 4.466, 9.086], [8.98, 1.532, 12.12], [6.758, 9.815, 5.867], [2.825, 8.132, 7.709], [5.409, 3.719, 9.852], [8.307, 6.558, 8.378], [2.994, 7.885, 6.101], [3.931, 8.137, 10.094], [2.83, 0.68, 10.294], [5.882, 2.321, 12.558], [8.932, 0.849, 6.918], [0.248, 8.459, 12.533], [9.318, 9.075, 5.6], [3.603, 5.219, 7.179], [0.397, 2.699, 7.17], [4.455, 2.186, 7.565], [5.073, 0.924, 6.728], [3.928, 4.437, 10.137], [1.175, 4.536, 11.348], [5.297, 2.321, 8.964], [10.45, 8.149, 7.708], [1.056, 3.74, 8.279], [5.576, 8.732, 12.039], [9.045, 8.014, 8.537], [8.076, 9.159, 7.959], [2.142, 5.61, 24.442], [2.165, 9.713, 20.809], [9.137, 5.61, 24.439], [9.077, 8.69, 19.042], [7.715, 7.537, 19.907], [3.815, 5.7, 20.395], [4.983, 5.444, 16.182], [7.454, 0.872, 20.404], [9.131, 2.801, 24.498], [2.136, 0.36, 24.448], [0.388, 1.652, 24.076], [0.392, 0.398, 22.493], [9.422, 2.9, 18.595], [9.144, 9.489, 22.979], [9.142, 0.361, 24.45], [0.388, 3.124, 22.69], [3.89, 6.9, 24.074], [7.48, 2.452, 19.048], [10.24, 6.988, 18.843], [5.639, 8.05, 24.502], [7.205, 5.688, 20.35], [5.635, 0.359, 24.435], [9.644, 3.279, 15.397], [7.397, 0.393, 22.492], [2.14, 4.237, 22.971], [9.224, 1.8, 16.937], [3.839, 4.388, 18.9], [10.495, 4.904, 14.921], [5.536, 3.12, 18.865], [5.651, 9.708, 20.858], [9.135, 4.235, 22.973], [7.375, 5.646, 22.492], [0.454, 5.69, 20.257], [3.9, 0.461, 20.325], [4.036, 9.531, 18.826], [5.632, 4.24, 22.975], [2.142, 2.802, 24.499], [6.751, 7.895, 17.367], [2.14, 8.052, 24.5], [9.071, 4.817, 20.668], [9.155, 4.384, 17.142], [5.592, 1.713, 20.454], [7.394, 8.37, 22.689], [5.602, 4.432, 20.856], [5.635, 5.608, 24.453], [9.301, 9.679, 20.805], [3.877, 0.391, 22.487], [0.584, 4.289, 18.844], [5.64, 9.481, 22.971], [5.632, 2.8, 24.499], [7.398, 10.011, 18.943], [3.89, 8.366, 22.682], [8.891, 9.122, 16.896], [3.884, 1.65, 24.068], [2.255, 3.046, 19.212], [3.886, 3.114, 22.674], [2.108, 4.433, 20.869], [7.389, 6.899, 24.076], [0.392, 8.37, 22.68], [0.394, 5.647, 22.487], [7.382, 3.12, 22.68], [0.557, 0.486, 20.356], [0.392, 6.904, 24.07], [2.141, 9.488, 22.973], [3.894, 5.643, 22.49], [5.814, 8.614, 19.107], [2.197, 1.747, 20.706], [2.383, 5.455, 16.687], [7.385, 1.654, 24.07], [9.144, 8.05, 24.502], [0.765, 1.73, 18.544], [0.891, 2.054, 15.436], [0.203, 6.111, 16.603], [7.076, 8.76, 15.038], [3.865, 7.371, 17.272], [7.413, 1.714, 12.507], [5.42, 9.971, 14.2], [0.406, 9.698, 18.689], [6.751, 4.924, 18.593], [6.37, 0.968, 15.264], [3.672, 6.182, 16.327], [3.588, 9.543, 14.861], [2.22, 8.343, 18.322], [1.851, 8.6, 14.232], [7.782, 8.214, 16.241], [7.652, 3.498, 15.11], [0.459, 10.196, 14.727], [4.84, 1.033, 12.451], [3.459, 6.655, 14.778], [8.469, 6.841, 15.998], [1.196, 8.054, 16.359], [5.301, 6.953, 20.076], [7.067, 5.148, 16.554], [0.098, 0.235, 16.771]]}, "structure_after_r2SCAN": {"cell_angstrom": [10.5, 10.5, 30.0], "elements": "Si Si O O O Si O Si Si O O Si O O Si O O O O O O Si O O Si Si Si Si O O O Si O O O O Si O Si O O O O O Si O O O Si O O Si O Si O O Si O O O Si O Si O O O O O Si O Si O O O O Hf O Hf O Hf O O Hf O Hf Hf O O Hf O O O Hf O Hf O Hf O O O Hf O Hf O Hf Hf O Hf O O O O O O O O O O O O Hf O O O O Hf Hf O O Hf O O O Hf Hf Hf O Hf O O Hf O O O Lu O O O Lu O O O P O Lu Lu P O O O O O O O Lu Lu", "tags": "0110110001000111101101101011110110011101111111001001001110100000110001002121111122221222211212122111112211122121112121212212121212222122211122111111111111111111111111", "positions_angstrom": [[5.265, 9.789, 6.554], [7.693, 5.678, 9.662], [3.494, 4.875, 12.665], [4.364, 3.748, 6.959], [8.813, 5.139, 10.78], [2.837, 4.095, 11.371], [2.082, 4.79, 7.609], [4.171, 7.804, 8.567], [0.012, 1.104, 7.281], [3.243, 9.779, 12.162], [4.382, 6.175, 8.287], [0.307, 8.926, 6.289], [2.952, 1.602, 7.764], [9.838, 1.722, 13.505], [9.504, 8.751, 11.685], [3.975, 1.663, 18.52], [5.554, 2.932, 13.912], [5.263, 8.869, 7.931], [9.644, 2.67, 11.121], [9.273, 10.43, 11.642], [6.665, 4.502, 9.079], [4.035, 8.551, 11.598], [1.767, 2.92, 9.483], [0.81, 10.486, 6.392], [0.803, 1.043, 14.002], [8.231, 9.89, 6.526], [4.183, 6.169, 13.257], [6.696, 7.384, 12.02], [3.207, 2.604, 11.732], [1.843, 1.05, 12.842], [0.596, 0.721, 8.779], [6.414, 2.426, 15.228], [9.534, 1.539, 20.241], [3.448, 6.298, 5.918], [4.139, 8.991, 5.628], [8.122, 8.028, 12.36], [3.189, 0.96, 11.858], [5.986, 2.927, 16.706], [2.056, 1.378, 9.097], [3.387, 7.37, 12.489], [9.379, 8.279, 10.107], [2.371, 6.647, 19.748], [6.728, 6.664, 10.571], [5.808, 6.388, 13.05], [10.171, 4.182, 10.682], [5.943, 3.346, 11.317], [1.498, 8.148, 5.498], [10.365, 4.466, 9.086], [9.023, 1.465, 12.063], [6.758, 9.815, 5.867], [2.825, 8.132, 7.709], [5.418, 3.715, 9.843], [8.307, 6.558, 8.378], [2.994, 7.885, 6.101], [3.947, 8.112, 10.091], [2.856, 0.641, 10.251], [5.931, 2.257, 12.485], [8.932, 0.849, 6.918], [0.306, 8.363, 12.49], [9.318, 9.075, 5.6], [3.603, 5.219, 7.179], [0.397, 2.699, 7.17], [4.455, 2.186, 7.565], [5.073, 0.924, 6.728], [3.934, 4.42, 10.121], [1.187, 4.498, 11.349], [5.297, 2.321, 8.964], [10.45, 8.149, 7.708], [1.056, 3.74, 8.279], [5.631, 8.678, 12.022], [9.045, 8.014, 8.537], [8.076, 9.159, 7.959], [2.307, 5.396, 24.245], [2.314, 9.508, 20.596], [9.303, 5.396, 24.242], [9.22, 8.511, 18.855], [7.887, 7.347, 19.732], [3.982, 5.518, 20.205], [5.112, 5.258, 16.012], [7.593, 0.679, 20.225], [9.296, 2.586, 24.301], [2.302, 0.145, 24.251], [0.554, 1.437, 23.879], [0.558, 0.184, 22.296], [9.545, 2.803, 18.493], [9.309, 9.275, 22.782], [9.308, 0.147, 24.253], [0.553, 2.91, 22.493], [4.055, 6.685, 23.878], [7.624, 2.313, 18.953], [10.418, 6.836, 18.702], [5.804, 7.835, 24.305], [7.363, 5.507, 20.171], [5.8, 0.145, 24.238], [9.731, 3.155, 15.285], [7.562, 0.178, 22.295], [2.306, 4.023, 22.774], [9.286, 1.703, 16.845], [3.996, 4.218, 18.718], [10.615, 4.75, 14.79], [5.686, 2.95, 18.719], [5.813, 9.509, 20.67], [9.3, 4.021, 22.776], [7.541, 5.432, 22.296], [0.631, 5.51, 20.076], [4.059, 0.276, 20.128], [4.203, 9.355, 18.639], [5.798, 4.025, 22.778], [2.307, 2.588, 24.302], [6.936, 7.644, 17.209], [2.305, 7.838, 24.304], [9.241, 4.584, 20.435], [9.266, 4.281, 17.031], [5.732, 1.514, 20.292], [7.559, 8.156, 22.493], [5.758, 4.235, 20.673], [5.8, 5.393, 24.256], [9.458, 9.475, 20.619], [4.043, 0.176, 22.29], [0.776, 4.168, 18.624], [5.806, 9.267, 22.774], [5.797, 2.586, 24.302], [7.535, 9.828, 18.756], [4.056, 8.152, 22.485], [9.006, 8.985, 16.717], [4.05, 1.436, 23.872], [2.413, 2.865, 19.014], [4.052, 2.9, 22.477], [2.275, 4.229, 20.677], [7.554, 6.685, 23.88], [0.558, 8.156, 22.483], [0.559, 5.433, 22.291], [7.547, 2.906, 22.483], [0.704, 0.319, 20.177], [0.558, 6.689, 23.874], [2.306, 9.274, 22.776], [4.059, 5.429, 22.294], [5.962, 8.412, 18.928], [2.354, 1.558, 20.514], [2.532, 5.201, 16.54], [7.55, 1.439, 23.874], [9.31, 7.836, 24.305], [0.88, 1.598, 18.388], [0.97, 1.933, 15.351], [0.385, 5.901, 16.498], [7.134, 8.639, 14.928], [3.997, 7.095, 17.257], [7.452, 1.643, 12.413], [5.453, 9.884, 14.14], [0.537, 9.552, 18.51], [6.875, 4.774, 18.432], [6.514, 0.855, 15.136], [3.802, 5.973, 16.23], [3.627, 9.47, 14.842], [2.349, 8.188, 18.22], [1.922, 8.459, 14.183], [7.923, 8.057, 16.059], [7.746, 3.399, 14.967], [0.548, 10.085, 14.635], [4.89, 0.976, 12.363], [3.564, 6.569, 14.741], [8.639, 6.721, 15.75], [1.342, 7.844, 16.262], [5.479, 6.773, 19.951], [7.212, 5.065, 16.406], [0.161, 0.151, 16.657]]}, "run_times": ["melt and quench of 2 cells with the learned potential PET-MAD, 64 runs (166 atoms): 4,031 to 7,036 s each on 4 vCPUs (AMD EPYC).", "r²SCAN relaxation, 126 runs (166 atoms): 109 to 1,159 s each on 16 vCPUs (AMD EPYC, Intel Xeon).", "HSE06 single point, 4 runs (166 atoms): 487 to 1,197 s each on 16 vCPUs (AMD EPYC, Intel Xeon)."]}